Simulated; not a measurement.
{"formula": "Tm3Ir3Ga8", "space_group": "Immm", "property": "relaxed structure and formation energy", "method": {"name": "r²SCAN", "program": "our DFT code", "known_error": "On compounds of trivalent lanthanides with 4f in the core in our tests, it missed measured volumes by 1.5% and five formation enthalpies by 0.1 eV per atom on average. Its competing phases and elements may have used one too. Put on one zero, their energies agreed within 0.13 meV per atom in nine of ten, but about one magnetic run in fifty ended in another state."}, "notes": ["A learned potential took the relaxation's first steps, and DFT finished it. No distortion of lower symmetry was looked for, except any that an order of spins or orbitals brings, so the crystal may be unstable against one.", "The values with spin–orbit coupling rest on a further run, with no atom moved. All the others leave it out. The coupling's change in the states at the Fermi level is from a coarse mesh of k-points, which in our tests left it up to 0.06 per eV per atom off.", "The hull is built from a list of measured and predicted phases of these elements, in the same method. Most of those were relaxed by a learned potential and then loosely by DFT, which in a few left the potential's cell as it was.", "The states at the Fermi level are averaged over about 0.1 eV.", "A label such as Tm1 counts that element's sites, in the structure's order.", "The formation energy is relative to hcp Tm (taken without spin, though weak 5d moments would lower it by about 25 meV per atom), fcc Ir and α-Ga.", "Our list of phases has no other structure of this formula, so none was compared.", "Tm is calculated as trivalent, with its 4f electrons held in the core, so their moment and levels are left out. Its PAW file is pslibrary's, regenerated with an added f projector that was set by agreement with VASP.", "Holding 4f in the core leaves false steps in formation energy from one lanthanide to the next. The energy above the hull mostly cancels these steps. A frozen 4f shell overstates the lanthanides' contraction. In our r²SCAN tests against measured cells, insulators' volumes were typically 2% too large with Pr or Nd and 1 to 2% too small with Dy to Tm, against 0.5% too large with Y, La or Lu.", "Its values with spin–orbit coupling are our DFT code's without it, plus the changes that VASP finds in r²SCAN, since our DFT code can't add it with our PAW files that hold 4f electrons in the core."], "values": {"formation_energy_eV_per_atom": -0.736, "energy_above_hull_meV_per_atom": 64, "band_gap_eV": 0.0, "states_at_fermi_level_per_eV_per_atom": 0.42, "unenhanced_sommerfeld_coefficient_mJ_per_K2_per_mol_of_atoms": 0.99, "density_g_per_cm3": 11.1, "volume_Å3_per_atom": 17.53, "magnetic_order_without_4f_moments": "none", "formation_energy_with_spin_orbit_eV_per_atom": -0.734, "band_gap_with_spin_orbit_eV": 0.0, "states_at_fermi_level_with_spin_orbit_per_eV_per_atom": 0.42, "dimensions_of_bonding": 3, "is_polar": false, "nearest_neighbours_Å": {"Ga–Ga": 2.5, "Ir–Ga": 2.54, "Tm–Ir": 2.91, "Tm–Ga": 2.99}, "neighbours": {"Tm1": "12 Ga (4 at 3.15 and 8 at 3.20 Å) and 4 Ir at 3.39 Å", "Tm2": "4 Ir (2 at 2.91 and 2 at 2.97 Å) and 8 Ga (4 at 2.99 and 4 at 3.12 Å)", "Ir1": "4 Ga at 2.58 Å, 4 Tm at 2.91 Å and 4 Ir at 2.99 Å [distorted cuboctahedron]", "Ir2": "6 Ga (2 at 2.54 and 4 at 2.56 Å), 4 Tm (2 at 2.97 and 2 at 3.39 Å) and 2 Ir at 2.99 Å", "Ga1": "3 Ir (2 at 2.56 and 1 at 2.58 Å), 3 Ga (2 at 2.62 and 1 at 2.64 Å) and 3 Tm (2 at 2.99 and 1 at 3.15 Å) [1 more Ga at 3.03 Å]", "Ga2": "4 Ga (1 at 2.50, 2 at 2.62 and 1 at 2.64 Å), 1 Ir at 2.54 Å and 4 Tm (2 at 3.12 and 2 at 3.20 Å)"}, "lowest_mixture_of_other_formulas": [{"formula": "Tm2Ir3Ga9", "space_group": "Cmcm", "share_of_atoms": 0.625, "formation_energy_eV_per_atom": -0.723, "structure_is_from": "the Materials Project"}, {"formula": "Tm6Ir5Ga7", "space_group": "P6_3/mcm", "share_of_atoms": 0.232, "formation_energy_eV_per_atom": -0.974, "structure_is_by_analogy": true}, {"formula": "Tm3IrGa5", "space_group": "P-62m", "share_of_atoms": 0.143, "formation_energy_eV_per_atom": -0.854, "structure_is_by_analogy": true}], "energy_above_that_mixture_meV_per_atom": 64}, "structure": {"cell": {"a": 4.137, "b": 9.707, "c": 12.225}, "sites": [["Tm", "2a", 0, 0, 0], ["Tm", "4i", 0, 0, 0.3331], ["Ir", "2d", 0.5, 0, 0.5], ["Ir", "4h", 0, 0.223, 0.5], ["Ga", "8l", 0, 0.2843, 0.1239], ["Ga", "8l", 0, 0.3712, 0.3289]], "relaxed_in": "r²SCAN", "before_relaxation": {"source": "a calculated one from the Materials Project", "space_group": "Immm", "cell": {"a": 4.188, "b": 9.957, "c": 12.177}, "sites": [["Tm", "2a", 0, 0, 0], ["Tm", "4i", 0, 0, 0.328], ["Ir", "2d", 0.5, 0, 0.5], ["Ir", "4h", 0, 0.2123, 0.5], ["Ga", "8l", 0, 0.2877, 0.1269], ["Ga", "8l", 0, 0.3729, 0.336]]}}, "notes_on_the_results": {"notes": ["No lower state came from starting with parallel or opposed spins."]}, "run_times": {"relaxation_and_ground_state": ["The learned potential PET-OMat, first guess at the structure, which DFT may not use (14 atoms): 7 s on 4 vCPUs (AMD EPYC).", "Our DFT code, r²SCAN single point, 8 runs (14 atoms): from 15 s (135 k-points, light settings) to 29 s (135 k-points, spin-polarised, light settings) on 4 vCPUs (AMD EPYC), summing to 3.0 min.", "Our DFT code, r²SCAN single point, 5 runs: from 15 s (14 atoms, 375 k-points) to 44 s (28 atoms, 72 k-points, spin-polarised, light settings) on 16 vCPUs (AMD EPYC), summing to 2.5 min.", "Our DFT code, r²SCAN relaxation (14 atoms, 160 k-points, 6 steps): 16 s on 16 vCPUs (AMD EPYC).", "Our DFT code, r²SCAN single point with band energies (14 atoms, 192 k-points, bands at 166 k-points): 27 s on 16 vCPUs (AMD EPYC)."]}}